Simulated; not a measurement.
{"material": "amorphous Si₅₂B₃₄Mg₁₄ oxide", "nominal_atomic_percent": {"B": 12.64, "Mg": 5.2, "O": 62.83, "Si": 19.33}, "how_its_cells_were_made": "The learned potential PET-MAD-S 1.6 cooled 6 melts of about 98 atoms (starting temperature 4000 to 4400 K) at 110 to 120 K/ps, with its pressure corrected to DFT's, to 45% of their starting temperature, and then to 300 K in a few ps. VASP, in r²SCAN+rVV10 without spin, then relaxed each glass's atoms and volume at 0 K. Springs kept the hot anions from pairing. So fast a quench leaves more disorder than a real glass has, and the composition may really crystallise or unmix.", "cell": "Number 1 of 6. One cell's values scatter about the glass's.", "atoms_in_the_cell": {"B": 12, "Mg": 5, "O": 61, "Si": 19}, "structure": {"method": "A learned potential's quench, last relaxed in r²SCAN+rVV10 by our DFT code.", "cubic_cell_side_angstrom": 10.842, "positions_angstrom": {"B": [[0.34, 10.13, 4.66], [6.59, 5.91, 10.51], [1.94, 0.3, 3.22], [2.0, 1.7, 1.14], [2.14, 8.84, 3.74], [6.15, 1.53, 0.79], [6.77, 0.44, 2.83], [4.53, 1.44, 6.2], [10.6, 5.03, 10.54], [6.25, 2.3, 4.61], [4.8, 5.03, 3.22], [9.62, 0.23, 6.45]], "Mg": [[0.45, 7.57, 0.68], [8.77, 2.69, 0.16], [8.76, 3.83, 4.0], [3.91, 3.93, 5.93], [6.94, 4.65, 6.31]], "O": [[7.37, 8.43, 1.46], [6.95, 0.63, 1.48], [3.5, 1.92, 6.94], [4.95, 2.33, 5.23], [8.82, 1.17, 9.95], [2.5, 2.83, 0.58], [1.01, 4.57, 10.21], [8.16, 9.43, 9.88], [5.66, 7.82, 3.55], [0.99, 9.38, 9.78], [10.21, 6.06, 8.22], [7.2, 3.1, 5.06], [9.06, 7.61, 6.4], [2.06, 6.71, 1.11], [4.13, 7.62, 5.92], [5.53, 8.88, 7.74], [1.81, 2.31, 8.91], [0.48, 8.33, 7.46], [10.6, 3.73, 4.88], [6.34, 1.52, 3.52], [5.19, 4.38, 7.26], [1.7, 10.77, 7.67], [1.15, 0.89, 0.41], [4.33, 0.05, 8.93], [5.87, 5.0, 9.81], [2.2, 4.45, 5.62], [2.95, 8.6, 8.1], [9.55, 4.19, 9.95], [7.07, 5.48, 0.89], [1.19, 5.47, 3.37], [6.82, 7.17, 10.08], [5.61, 9.42, 10.68], [0.97, 8.92, 4.47], [6.58, 2.82, 0.56], [6.61, 6.95, 5.83], [3.72, 5.35, 2.53], [8.39, 3.56, 2.11], [9.3, 10.63, 7.69], [9.43, 1.56, 6.04], [8.24, 7.88, 3.89], [1.11, 1.95, 6.33], [4.95, 1.12, 0.33], [0.31, 6.24, 5.75], [0.72, 9.31, 1.47], [3.47, 4.24, 9.31], [2.75, 10.04, 3.35], [0.76, 0.39, 3.94], [6.98, 10.11, 3.45], [7.93, 4.66, 7.89], [2.33, 1.36, 2.43], [3.09, 10.07, 0.31], [10.34, 3.58, 7.52], [2.73, 7.64, 3.5], [5.16, 0.27, 6.41], [8.37, 5.43, 4.94], [6.87, 0.28, 8.38], [4.93, 5.46, 4.56], [10.18, 10.19, 5.57], [10.22, 6.08, 0.36], [4.36, 6.55, 8.38], [5.8, 4.21, 2.77]], "Si": [[6.93, 4.06, 1.62], [2.03, 1.5, 7.56], [2.37, 6.32, 2.58], [9.41, 4.63, 8.34], [7.05, 8.55, 3.03], [1.45, 10.12, 0.34], [0.94, 5.02, 4.91], [7.03, 8.64, 10.73], [10.47, 7.06, 6.97], [4.47, 10.55, 10.52], [8.35, 10.84, 9.02], [5.5, 10.48, 7.88], [4.74, 5.01, 8.67], [10.56, 2.71, 6.2], [2.19, 3.51, 9.96], [4.25, 7.88, 7.54], [1.5, 9.27, 8.24], [8.17, 6.97, 5.23], [5.26, 7.05, 4.92]]}}, "density": {"method": "The volume that VASP's r²SCAN+rVV10 gave after the learned potential's quench.", "known_error": "It was 4% from the measured density (root mean square) in 45 oxide glasses and dense films.", "g_per_cm3": 2.29}, "thermal_conductivity": {"method": "Calculated by the harmonic theory of Allen and Feldman, in r²SCAN+rVV10 without spin, by our plane-wave PAW DFT code. That relaxed the cell's atoms again at its volume, to 0.003 eV/Å, and found its force constants by perturbation theory, at 500 eV and Γ. They were interpolated to 4×4×4 wavevectors, with the long-ranged forces of the Born charges. A mode's diffusivity sums its couplings to the others by the heat flux, and we gave that sum's delta function a Gaussian's standard deviation of 1.7 meV, which is four spacings of the lower half of the modes. The modes have Bose–Einstein statistics, and the structure is frozen at every temperature. Anharmonicity, the long free paths of sound waves, any electrons' heat and a film's interfaces are left out.", "known_error": "It usually reads low, and it failed its check on films. For about 55 bulk oxide glasses at room temperature, it gave a median 0.8 of the measured value, and 0.65 to 1.1 for eight in ten. About a quarter of those were measured as diffusivities, which we multiplied by our own heat capacities. For 19 oxide and nitride films the median was 0.8 too, but that range was 0.5 to 1.6, and it predicted the changes between one laboratory's films no better than assuming none. In–Zn and In–Ga–Zn oxides read 0.45 to 0.75, and no oxide of Hf or Zr could be checked. Other temperatures are nearly unchecked, and the cold values can be much lower still, as Si₃N₄'s was at 100 K.", "cautions": ["Some of these results are doubtful; see the notes after them."], "at_300_k_w_per_m_k": 0.802, "along_x_y_and_z_at_300_k_w_per_m_k": [0.647, 0.995, 0.763], "by_temperature_w_per_m_k": {"100 K": 0.419, "150 K": 0.565, "200 K": 0.668, "250 K": 0.744, "300 K": 0.802, "400 K": 0.883, "500 K": 0.935, "600 K": 0.97}, "notes_on_the_results": {"cautions": ["In this cell, some interpolated modes away from Γ are imaginary, and are left out."]}}, "dielectric_response": {"method": "Perturbation theory in r²SCAN+rVV10 by our DFT code, on a shifted 2×2×2 mesh, with the ions' part from the harmonic modes at Γ. One soft mode can dominate that part in a cell.", "known_error": "These weren't themselves checked against measurements. In 356 oxide cells both constants were a median 2% above those of a method in VASP, whose static constant erred by about 25% against measured oxides. That one was 1.6 to 1.8 times too high for five of nine films with much La or Zr, and only 0.4 to 0.6 of the four highest measured constants, those of Nb₂O₅, SrTa₂O₆, LaLuO₃ and a bismuth borate.", "electronic_dielectric_constant": 2.28, "static_dielectric_constant": 5.32, "mean_born_charges_e": {"B": 2.23, "Mg": 1.99, "O": -1.61, "Si": 3.24}}, "run_times": ["r²SCAN+rVV10 relaxation, perturbation theory with a field and Allen–Feldman sums in our DFT code (97 atoms): 262 s on 16 vCPUs (AMD EPYC)."]}